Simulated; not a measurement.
{"material": "amorphous SiO₂/largely crystalline HfO₂ with an oxide layer of 50% Be and 50% Ho, at 10.9×10¹⁴ cations/cm²", "family": "thinner and thicker dipole layers between amorphous silica and largely crystalline hafnia", "design": {"dopant": "Ho", "codopant": "Be", "share": 50, "cations": 12}, "added_cations_1e14_per_cm2": {"Be": 5.44, "Ho": 5.44}, "method": "Learned potentials made this structure. NEP89 quenched the two films, and PET-MAD relaxed them, and then, with every mass set to 25 u, melted the middle of the stack at 5000 K, held it at 3200 K for 4.5 ps, cooled it to 1400 K in 9 ps and then to 100 K, and relaxed it. r²SCAN in our DFT code at 500 eV (PAW, Γ point, dipole correction) then relaxed it for up to 12 steps, towards 0.12 eV/Å. Atoms tagged 0 stayed where the potentials put them, and those tagged 2 moved as one body. The undoped stacks' and crystalline oxides' values were calculated beforehand in our DFT code, with the same PAW files. A threshold shift is the vacuum step of a blank, which is the same stack with a layer of HfO₂, less this stack's. The learned potential is poor for open 4f shells, so it melted Y in place of Ho, and only the DFT relaxation tells the two apart. There Ho is trivalent, with its 4f electrons held in the core, so their levels are left out of the gap. The blank's layer has as many cations as this one. What HSE06 adds to the blank is taken from a blank with eight. No cell was tested for whether bonds still join the silica to the hafnia.", "check_against_measurements": "At this dose the method failed its check. With La, Al and Y, mean shifts from the blank were 0.37 V off, where predicting no shift gives 0.29, though the three came out in the measured order. From the stack with no layer, which wasn't the check's zero, they were 0.20 V off. The measured values were interpolated or scaled from other doses, and the other elements and quantities are unchecked at this one. No measured shift was compared for Be. No measured shift was compared for Ho.", "limits": "There is no silicon channel, gate metal or fixed charge, and the layer was put at the interface by hand. The potentials have no explicit long-range electrostatics. PET-MAD's energies favour large dipoles more than r²SCAN's do, so it probably exaggerates differences between layers. The slab's free faces can set its gap. The melt's height is fixed by an assumed volume for each oxide, which the added thickness mostly repeats.", "note": "This is one small glass. Its step scatters from glass to glass by 0.6 to 1.2 V, depending on the layer, so only the mean of many is a prediction. A state's shares are as our DFT code divides it among the atoms, and another division would give other shares.", "caution": "Some of these results are doubtful; see the notes after them.", "zero_of_the_shifts": "The blank only adds HfO₂ to HfO₂, which should shift nothing, yet its vacuum step lies 0.41 ± 0.05 V from that of the stack with no layer, for an unknown cause. So the zero of these shifts is unsure by about that much, and those from the blank were mostly more negative than the measured ones. This layer's mean shift is negative from the blank and positive from the stack with no layer, so the calculation doesn't show which way it moves a threshold.", "threshold_shift_of_all_cells_V": {"mean": -0.375, "standard_error": 0.075, "cells": 128, "mean_from_the_stack_with_no_layer": 0.035}, "r2SCAN": {"vacuum_step_hafnia_less_silica_eV": -1.228, "slab_gap_eV": 4.282, "highest_filled_state_shares": {"O": 0.95, "Si": 0.0, "Hf": 0.05, "Ho": 0.0, "Be": 0.0}, "lowest_empty_state_shares": {"O": 0.38, "Si": 0.0, "Hf": 0.62, "Ho": 0.0, "Be": 0.0}, "threshold_shift_V": -0.754, "largest_force_left_eV_per_angstrom": 0.073, "dopants": {"Be": {"effective_coordination_number": 2.96, "oxygen_bond_angstrom": 1.561, "share_of_its_oxygens_on_Si": 0.44, "share_of_its_oxygens_on_Hf": 0.38}, "Ho": {"effective_coordination_number": 5.36, "oxygen_bond_angstrom": 2.231, "share_of_its_oxygens_on_Si": 0.43, "share_of_its_oxygens_on_Hf": 0.52}}, "Si_O_Si_bridges": 41, "oxygens_on_one_Si": 14, "O_O_bonds": 0}, "structure_from_the_learned_potentials": {"cell_angstrom": [10.5, 10.5, 29.0], "elements": "O O O O Si O Si O O O O O Si O O Si Si Si O Si Si O O O Si O Si O O Si O O O Si O O O O O Si Si O O Si O O O O O Si Si O O O O O O Si Si O Si O O O Si Si O O Si O O Si O O Hf Hf O O O O O O O O O Hf Hf O Hf O Hf Hf Hf Hf O O Hf O Hf O O O O O O O O Hf Hf O Hf Hf Hf O O O Hf O O O O O O Hf O Hf O O O O O O Hf Hf O O O Hf O O O O Hf Hf O O O O Ho Be O Be Be Ho Ho O O Ho O O O Be O O O Ho O Be O Be Ho", "tags": "101100001101111010111001000011101101111100010001011101000000111001010010112112121122211212111222212212111212222211222221211211111212212111122212111111111111111111111111111", "positions_angstrom": [[4.093, 8.827, 9.364], [8.443, 6.073, 7.668], [5.269, 5.051, 12.65], [4.736, 10.29, 11.501], [9.724, 2.888, 8.149], [2.887, 0.908, 7.853], [4.263, 3.494, 6.821], [10.034, 6.24, 5.658], [0.824, 9.272, 9.939], [0.951, 8.539, 14.524], [4.219, 4.968, 6.154], [9.162, 6.456, 10.224], [3.638, 1.775, 9.031], [4.742, 6.676, 10.61], [0.425, 6.496, 12.093], [7.697, 0.242, 5.679], [1.801, 2.872, 11.39], [8.454, 5.959, 6.034], [8.642, 2.483, 11.948], [1.805, 6.025, 11.424], [4.547, 6.391, 12.211], [3.634, 6.554, 8.016], [2.22, 6.694, 5.852], [1.76, 2.621, 12.984], [1.938, 1.7, 6.767], [7.77, 4.581, 5.444], [6.352, 8.117, 5.938], [4.83, 7.526, 5.794], [7.492, 4.538, 9.679], [5.109, 9.954, 9.973], [0.568, 2.054, 10.756], [3.028, 2.708, 6.065], [8.912, 8.841, 8.833], [8.725, 5.36, 9.091], [8.655, 2.882, 6.962], [9.058, 1.899, 9.291], [5.146, 7.627, 13.156], [2.953, 6.282, 12.54], [3.082, 2.044, 10.624], [9.48, 1.733, 10.829], [7.491, 9.409, 8.322], [9.236, 10.458, 5.235], [0.541, 7.594, 7.753], [8.733, 9.794, 12.518], [6.641, 9.567, 5.206], [3.904, 3.24, 8.414], [10.012, 4.357, 8.784], [6.669, 9.631, 9.709], [6.643, 8.289, 7.521], [3.679, 7.254, 9.48], [5.31, 7.262, 14.803], [1.383, 10.379, 12.575], [7.672, 0.173, 7.313], [8.946, 8.249, 12.203], [0.144, 10.117, 7.52], [0.609, 8.67, 5.351], [5.844, 3.1, 6.65], [0.024, 8.908, 8.601], [0.727, 7.261, 6.152], [7.322, 1.73, 5.127], [9.338, 6.7, 11.811], [1.795, 4.435, 11.037], [2.227, 6.893, 10.127], [1.306, 0.767, 5.595], [0.179, 10.134, 5.89], [0.694, 9.994, 14.031], [0.671, 2.4, 7.568], [5.71, 8.736, 15.386], [3.73, 6.478, 6.419], [7.495, 7.1, 5.392], [4.953, 0.903, 9.252], [7.357, 3.101, 6.033], [7.077, 3.765, 14.162], [10.189, 1.812, 20.189], [7.438, 7.087, 23.445], [1.041, 3.48, 19.795], [5.015, 8.519, 20.121], [8.586, 1.838, 23.873], [9.143, 7.413, 15.882], [8.912, 3.589, 22.06], [7.322, 9.822, 17.294], [8.171, 1.7, 16.337], [3.335, 5.334, 23.871], [0.938, 3.585, 21.867], [0.899, 8.837, 23.826], [0.924, 0.032, 19.768], [9.105, 5.516, 18.513], [8.587, 8.836, 23.873], [6.236, 3.354, 19.642], [6.186, 3.59, 21.861], [6.375, 1.052, 17.11], [8.338, 5.164, 14.868], [1.159, 7.326, 19.783], [7.438, 3.587, 23.447], [3.341, 8.841, 23.87], [6.145, 8.839, 23.815], [4.777, 8.84, 22.34], [3.939, 6.705, 15.314], [10.029, 8.838, 22.351], [3.34, 1.838, 23.869], [7.946, 7.298, 18.625], [3.657, 3.587, 22.052], [4.767, 2.12, 20.201], [7.333, 10.414, 12.89], [10.322, 3.729, 18.203], [3.662, 7.088, 22.06], [3.76, 1.141, 13.365], [4.777, 1.839, 22.34], [7.441, 0.086, 23.446], [0.896, 1.839, 23.828], [10.029, 1.838, 22.352], [2.191, 3.586, 23.45], [3.617, 2.058, 18.438], [2.283, 8.485, 17.058], [8.91, 7.091, 22.055], [6.141, 5.338, 23.817], [2.191, 7.087, 23.451], [6.188, 7.086, 21.859], [0.94, 7.09, 21.866], [5.49, 7.439, 17.837], [3.661, 0.09, 22.053], [10.313, 8.86, 20.221], [3.28, 4.149, 14.909], [2.196, 0.087, 23.452], [9.69, 3.637, 14.699], [3.853, 8.667, 18.333], [2.338, 9.14, 19.678], [0.07, 5.388, 20.208], [2.944, 6.728, 19.087], [0.893, 5.342, 23.818], [2.791, 4.056, 18.984], [8.583, 5.34, 23.87], [4.774, 5.337, 22.342], [0.769, 7.472, 16.225], [6.145, 1.84, 23.814], [0.143, 6.888, 18.114], [7.532, 4.989, 19.676], [7.355, 7.949, 16.769], [4.962, 5.286, 20.03], [8.914, 0.087, 22.061], [0.939, 0.086, 21.871], [6.188, 0.087, 21.86], [6.227, 6.947, 19.692], [10.025, 5.341, 22.346], [8.458, 5.713, 12.736], [9.534, 0.106, 11.285], [5.918, 1.275, 15.102], [6.658, 6.454, 15.194], [5.349, 10.096, 13.681], [0.663, 10.081, 11.168], [7.333, 1.865, 18.915], [2.235, 1.161, 13.391], [4.416, 1.367, 11.851], [8.211, 1.9, 14.245], [1.299, 3.465, 15.302], [1.424, 5.711, 15.621], [4.441, 0.209, 17.856], [9.304, 1.815, 18.094], [8.298, 4.964, 16.833], [9.591, 10.312, 13.847], [5.323, 2.937, 17.761], [2.956, 5.604, 15.204], [0.468, 0.339, 17.753], [1.33, 0.703, 14.953], [2.231, 2.097, 16.871], [6.983, 4.015, 11.67], [2.141, 1.676, 19.754], [3.563, 5.355, 19.292], [5.539, 2.399, 12.058], [1.436, 0.809, 16.613], [4.924, 3.107, 14.078]]}, "structure_after_r2SCAN": {"cell_angstrom": [10.5, 10.5, 29.0], "elements": "O O O O Si O Si O O O O O Si O O Si Si Si O Si Si O O O Si O Si O O Si O O O Si O O O O O Si Si O O Si O O O O O Si Si O O O O O O Si Si O Si O O O Si Si O O Si O O Si O O Hf Hf O O O O O O O O O Hf Hf O Hf O Hf Hf Hf Hf O O Hf O Hf O O O O O O O O Hf Hf O Hf Hf Hf O O O Hf O O O O O O Hf O Hf O O O O O O Hf Hf O O O Hf O O O O Hf Hf O O O O Ho Be O Be Be Ho Ho O O Ho O O O Be O O O Ho O Be O Be Ho", "tags": "101100001101111010111001000011101101111100010001011101000000111001010010112112121122211212111222212212111212222211222221211211111212212111122212111111111111111111111111111", "positions_angstrom": [[4.11, 8.773, 9.375], [8.443, 6.073, 7.668], [5.356, 4.9, 12.595], [4.798, 10.203, 11.486], [9.724, 2.888, 8.149], [2.887, 0.908, 7.853], [4.263, 3.494, 6.821], [10.034, 6.24, 5.658], [0.9, 9.232, 9.888], [1.104, 8.363, 14.379], [4.219, 4.968, 6.154], [9.261, 6.458, 10.158], [3.675, 1.753, 9.015], [4.79, 6.568, 10.557], [0.5, 6.374, 12.094], [7.697, 0.242, 5.679], [1.875, 2.757, 11.38], [8.454, 5.959, 6.034], [8.73, 2.391, 11.881], [1.877, 5.909, 11.42], [4.637, 6.24, 12.15], [3.634, 6.554, 8.016], [2.22, 6.694, 5.852], [1.881, 2.458, 12.959], [1.938, 1.7, 6.767], [7.77, 4.581, 5.444], [6.352, 8.117, 5.938], [4.83, 7.526, 5.794], [7.514, 4.548, 9.686], [5.127, 9.908, 9.948], [0.656, 1.911, 10.727], [3.028, 2.708, 6.065], [8.916, 8.848, 8.836], [8.738, 5.36, 9.08], [8.655, 2.882, 6.962], [9.102, 1.853, 9.259], [5.286, 7.478, 13.058], [3.05, 6.135, 12.516], [3.153, 1.979, 10.604], [9.558, 1.634, 10.773], [7.491, 9.409, 8.322], [9.236, 10.458, 5.235], [0.541, 7.594, 7.753], [8.832, 9.658, 12.424], [6.641, 9.567, 5.206], [3.904, 3.24, 8.414], [10.012, 4.357, 8.784], [6.692, 9.607, 9.715], [6.643, 8.289, 7.521], [3.706, 7.2, 9.488], [5.536, 7.038, 14.676], [1.524, 10.254, 12.456], [7.672, 0.173, 7.313], [9.022, 8.112, 12.161], [0.144, 10.117, 7.52], [0.609, 8.67, 5.351], [5.844, 3.1, 6.65], [0.024, 8.908, 8.601], [0.727, 7.261, 6.152], [7.322, 1.73, 5.127], [9.431, 6.586, 11.748], [1.828, 4.32, 11.028], [2.266, 6.814, 10.143], [1.306, 0.767, 5.595], [0.179, 10.134, 5.89], [0.829, 9.814, 13.882], [0.671, 2.4, 7.568], [5.846, 8.51, 15.313], [3.73, 6.478, 6.419], [7.495, 7.1, 5.392], [4.974, 0.846, 9.199], [7.357, 3.101, 6.033], [7.26, 3.592, 14.051], [10.571, 1.319, 19.889], [7.842, 6.569, 23.15], [1.399, 2.979, 19.49], [5.394, 8.028, 19.844], [8.99, 1.319, 23.578], [9.432, 6.937, 15.63], [9.316, 3.07, 21.765], [7.758, 9.453, 17.058], [8.496, 1.349, 16.12], [3.74, 4.815, 23.576], [1.342, 3.066, 21.573], [1.303, 8.318, 23.531], [1.33, -0.473, 19.494], [9.455, 5.071, 18.251], [8.991, 8.317, 23.579], [6.616, 2.92, 19.382], [6.591, 3.071, 21.566], [6.739, 0.664, 16.908], [8.626, 4.946, 14.715], [1.566, 6.832, 19.499], [7.842, 3.069, 23.152], [3.746, 8.322, 23.575], [6.55, 8.32, 23.52], [5.182, 8.321, 22.045], [4.241, 6.313, 15.178], [10.434, 8.32, 22.056], [3.745, 1.32, 23.574], [8.331, 6.875, 18.394], [4.061, 3.069, 21.758], [5.178, 1.634, 19.927], [7.434, 10.269, 12.799], [10.687, 3.24, 17.829], [4.066, 6.57, 21.765], [3.914, 0.99, 13.384], [5.181, 1.321, 22.045], [7.845, -0.432, 23.152], [1.301, 1.321, 23.533], [10.433, 1.32, 22.057], [2.595, 3.068, 23.155], [3.996, 1.596, 18.209], [2.631, 8.091, 16.804], [9.314, 6.572, 21.76], [6.545, 4.82, 23.522], [2.595, 6.569, 23.156], [6.592, 6.568, 21.564], [1.344, 6.572, 21.572], [5.887, 6.979, 17.579], [4.065, -0.428, 21.758], [10.722, 8.354, 19.931], [3.456, 3.782, 14.92], [2.6, -0.431, 23.157], [9.911, 3.403, 14.52], [4.246, 8.215, 18.044], [2.742, 8.642, 19.404], [0.46, 4.87, 19.901], [3.342, 6.246, 18.759], [1.298, 4.824, 23.524], [3.153, 3.586, 18.748], [8.988, 4.822, 23.575], [5.179, 4.819, 22.047], [1.053, 7.165, 16.003], [6.549, 1.322, 23.519], [0.487, 6.455, 17.855], [7.936, 4.547, 19.465], [7.685, 7.577, 16.582], [5.342, 4.796, 19.722], [9.318, -0.431, 21.766], [1.344, -0.432, 21.576], [6.593, -0.432, 21.566], [6.615, 6.465, 19.432], [10.429, 4.822, 22.051], [8.563, 5.533, 12.598], [9.607, 0.01, 11.208], [6.189, 1.037, 14.953], [6.943, 6.294, 14.968], [5.48, 9.902, 13.619], [0.771, 10.085, 11.079], [7.72, 1.43, 18.677], [2.387, 1.01, 13.353], [4.54, 1.244, 11.881], [8.348, 1.728, 14.081], [1.462, 3.173, 15.316], [1.658, 5.419, 15.401], [4.824, -0.232, 17.619], [9.666, 1.297, 17.839], [8.478, 4.586, 16.657], [9.73, 10.151, 13.734], [5.683, 2.527, 17.525], [3.199, 5.257, 15.088], [0.801, -0.17, 17.495], [1.502, 0.492, 14.81], [2.542, 1.68, 16.732], [7.071, 3.902, 11.649], [2.533, 1.178, 19.515], [3.953, 4.877, 18.978], [5.657, 2.268, 12.024], [1.747, 0.427, 16.414], [5.146, 2.892, 14.07]]}, "notes_on_the_results": {"known_limit": "Where our DFT code holds a lanthanide's 4f shell in the core, it uses pslibrary's PAW files with an added f projector. That projector was set by agreement with VASP, so a repeat in VASP isn't wholly independent. "}, "run_times": ["melt and quench of 2 cells with the learned potential PET-MAD, 64 runs (171 atoms): 2,297 to 5,352 s each on 4 vCPUs (AMD EPYC, Intel Xeon).", "r²SCAN relaxation in our DFT code, 128 runs (171 atoms): 134 to 730 s each on 16 vCPUs (AMD EPYC, Intel Xeon).", "HSE06 single point in our DFT code, 4 runs (171 atoms): 404 to 484 s each on 16 vCPUs (AMD EPYC)."]}